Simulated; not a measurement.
{"formula": "CaPdTeO6", "space_group": "P-31c", "property": "infrared spectrum", "method": {"name": "r²SCAN, from the harmonic vibrations at Γ and the Born charges", "program": "dft", "known_error": "In our tests of r²SCAN on 200 measured infrared and Raman lines of 41 crystals, half of the frequencies were within 1.6% and nine in ten within 7%, soft ones worst, but no intensity was compared with a measurement."}, "notes": ["By symmetry, the optical modes are 3A1g + 8Eg, seen in Raman spectra alone; 5A2u + 9Eu, seen in infrared spectra alone; and 4A1u + 5A2g, seen in neither.", "Only a few kinds of bond are examined in naming a mode's motion, so it may also stretch others.", "The lines are at their harmonic, transverse frequencies. Stability away from Γ wasn't calculated. Intensities are areas, averaged over directions and for a mole of the formula as it's written. A relative one has the largest as 100, and is null where symmetry forbids the line. Brackets give the direction of the field that is absorbed. Only the main shares of the kinetic energy are given.", "The values leave out spin–orbit coupling.", "The remaining notes are on the crystal's structure and ground state.", "In our tests on compounds of Rh, Ir, Pd, Pt or Au with oxygen or a halogen, the gap in r²SCAN was typically 30 to 50% narrower than HSE06's, which may itself be too wide."], "values": {"infrared_active_lines": 14, "strongest_line_cm-1": 510, "its_intensity_km_per_mol": 2926, "total_intensity_km_per_mol": 5300, "highest_polar_longitudinal_frequency_cm-1": 696, "lines": [{"frequency_cm-1": 71, "symmetry": "Eg", "relative_intensity": null, "raman_active": true, "kinetic_energy": "Te 39%, Pd 33%, O 28%"}, {"frequency_cm-1": 104, "symmetry": "A2g", "relative_intensity": null, "raman_active": false, "kinetic_energy": "Te 39%, Pd 32%, O 29%"}, {"frequency_cm-1": 176, "symmetry": "Eu (⊥ c)", "relative_intensity": 0, "raman_active": false, "kinetic_energy": "Ca 94%"}, {"frequency_cm-1": 179, "symmetry": "A2u (∥ c)", "relative_intensity": 5, "raman_active": false, "kinetic_energy": "O 35%, Ca 34%, Pd 19%"}, {"frequency_cm-1": 195, "symmetry": "Eu (⊥ c)", "relative_intensity": 11, "raman_active": false, "kinetic_energy": "Ca 88%"}, {"frequency_cm-1": 196, "symmetry": "A2g", "relative_intensity": null, "raman_active": false, "kinetic_energy": "Te 46%, Pd 45%"}, {"frequency_cm-1": 212, "symmetry": "A2u (∥ c)", "relative_intensity": 1, "raman_active": false, "kinetic_energy": "Te 35%, Pd 27%, Ca 19%"}, {"frequency_cm-1": 223, "symmetry": "Eu (⊥ c)", "relative_intensity": 2, "raman_active": false, "kinetic_energy": "O 94%"}, {"frequency_cm-1": 242, "symmetry": "Eg", "relative_intensity": null, "raman_active": true, "kinetic_energy": "O 95%"}, {"frequency_cm-1": 266, "symmetry": "A2g", "relative_intensity": null, "raman_active": false, "kinetic_energy": "O 91%"}, {"frequency_cm-1": 273, "symmetry": "A1u", "relative_intensity": null, "raman_active": false, "kinetic_energy": "Ca 97%"}, {"frequency_cm-1": 276, "symmetry": "A2u (∥ c)", "relative_intensity": 4, "raman_active": false, "kinetic_energy": "O 53%, Ca 36%"}, {"frequency_cm-1": 320, "symmetry": "Eu (⊥ c)", "relative_intensity": 16, "raman_active": false, "kinetic_energy": "Te 43%, O 42%"}, {"frequency_cm-1": 322, "symmetry": "Eg", "relative_intensity": null, "raman_active": true, "kinetic_energy": "Te 47%, O 32%, Pd 21%"}, {"frequency_cm-1": 332, "symmetry": "A1u", "relative_intensity": null, "raman_active": false, "kinetic_energy": "O 100%"}, {"frequency_cm-1": 335, "symmetry": "Eu (⊥ c)", "relative_intensity": 0, "raman_active": false, "kinetic_energy": "O 59%, Pd 34%"}, {"frequency_cm-1": 345, "symmetry": "A1g", "relative_intensity": null, "raman_active": true, "kinetic_energy": "O 100%"}, {"frequency_cm-1": 345, "symmetry": "Eg", "relative_intensity": null, "raman_active": true, "kinetic_energy": "O 73%, Pd 25%"}, {"frequency_cm-1": 510, "symmetry": "Eu (⊥ c)", "relative_intensity": 100, "raman_active": false, "kinetic_energy": "O 82%, Pd 16%", "motion": "stretches Pd–O"}, {"frequency_cm-1": 512, "symmetry": "Eg", "relative_intensity": null, "raman_active": true, "kinetic_energy": "O 84%", "motion": "stretches Pd–O"}, {"frequency_cm-1": 562, "symmetry": "Eg", "relative_intensity": null, "raman_active": true, "kinetic_energy": "O 99%", "motion": "stretches Pd–O"}, {"frequency_cm-1": 562, "symmetry": "Eu (⊥ c)", "relative_intensity": 0, "raman_active": false, "kinetic_energy": "O 98%", "motion": "stretches Pd–O"}, {"frequency_cm-1": 565, "symmetry": "A2g", "relative_intensity": null, "raman_active": false, "kinetic_energy": "O 92%", "motion": "stretches Te–O and Pd–O"}, {"frequency_cm-1": 571, "symmetry": "A2u (∥ c)", "relative_intensity": 0, "raman_active": false, "kinetic_energy": "O 92%", "motion": "stretches Pd–O and Te–O"}, {"frequency_cm-1": 585, "symmetry": "A1g", "relative_intensity": null, "raman_active": true, "kinetic_energy": "O 100%", "motion": "stretches Pd–O"}, {"frequency_cm-1": 590, "symmetry": "A1u", "relative_intensity": null, "raman_active": false, "kinetic_energy": "O 99%", "motion": "stretches Pd–O"}, {"frequency_cm-1": 592, "symmetry": "Eu (⊥ c)", "relative_intensity": 12, "raman_active": false, "kinetic_energy": "O 96%", "motion": "stretches Te–O"}, {"frequency_cm-1": 600, "symmetry": "Eg", "relative_intensity": null, "raman_active": true, "kinetic_energy": "O 95%", "motion": "stretches Te–O"}, {"frequency_cm-1": 623, "symmetry": "A2u (∥ c)", "relative_intensity": 21, "raman_active": false, "kinetic_energy": "O 76%", "motion": "stretches Te–O and Pd–O"}, {"frequency_cm-1": 670, "symmetry": "Eu (⊥ c)", "relative_intensity": 8, "raman_active": false, "kinetic_energy": "O 94%", "motion": "stretches Te–O"}, {"frequency_cm-1": 673, "symmetry": "Eg", "relative_intensity": null, "raman_active": true, "kinetic_energy": "O 94%", "motion": "stretches Te–O"}, {"frequency_cm-1": 681, "symmetry": "A1g", "relative_intensity": null, "raman_active": true, "kinetic_energy": "O 100%", "motion": "stretches Te–O"}, {"frequency_cm-1": 684, "symmetry": "A1u", "relative_intensity": null, "raman_active": false, "kinetic_energy": "O 98%", "motion": "stretches Te–O"}, {"frequency_cm-1": 689, "symmetry": "A2g", "relative_intensity": null, "raman_active": false, "kinetic_energy": "O 79%"}]}, "structure": {"cell": {"a": 5.162, "c": 10.092}, "sites": [["Ca", "2b", 0, 0, 0], ["Pd", "2c", "1/3", "2/3", 0.25], ["Te", "2d", "2/3", "1/3", 0.25], ["O", "12i", 0.0092, 0.3695, 0.6432]], "relaxed_in": "r²SCAN", "starting_structure": "a calculated one from the Alexandria database"}, "ground_state": {"method": "r²SCAN", "program": "dft", "energy_above_hull_meV_per_atom": 0, "magnetic_order": "none"}, "notes_on_the_results": {"notes": ["The Born charges, as means over directions and each element's atoms, are 2.83 for Ca, 2.65 for Pd, 4.75 for Te and −1.71 for O. A line's dipole needn't follow from the mean Born charges, since their principal values run from 1.38 to 3.28 for Pd, from 2.30 to 5.98 for Te and from −2.67 to −0.79 for O."]}, "run_times": {"this_property": ["r²SCAN DFPT Γ-point phonons, permittivity and Born charges with their ground state (18 atoms, 75 k-points, further k-points of its own for the field's response): 40 s on 16 vCPUs (AMD EPYC)."]}}